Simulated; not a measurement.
{"formula": "SrAu10Al2", "space_group": "Fmmm", "property": "relaxed structure and formation energy", "method": {"name": "r²SCAN", "program": "dft", "known_error": "On alloys and other crystals with few anions or none in our tests, it missed measured formation enthalpies by 0.05 eV per atom and volumes by 1.5% on average. Its competing phases and elements may have used any of our builds. Put on one zero, their energies agreed within 0.13 meV per atom in nine of ten, but about one magnetic run in fifty ended in another state."}, "notes": ["A learned potential took the relaxation's first steps, and DFT finished it. No distortion of lower symmetry was looked for, except any that an order of spins or orbitals brings, so the crystal may be unstable against one.", "The values with spin–orbit coupling rest on a further run, with no atom moved. All the others leave it out.", "The hull is built from a list of measured and predicted phases of these elements, in the same method. Most of those were relaxed by a learned potential and then loosely by DFT, which in a few left the potential's cell as it was.", "In our tests the cohesive energies of 22 transition metals missed by 0.4 eV per atom on average, and a compound carries its elements' errors in proportion.", "The states at the Fermi level are averaged over about 0.1 eV.", "A label such as Au1 counts that element's sites, in the structure's order.", "The formation energy is relative to fcc Sr (ferromagnetic in r²SCAN, unlike the real metal; the moments lower that metal by about 8 meV per Sr atom), fcc Au and fcc Al.", "Our list of phases has no other structure of this formula, so none was compared."], "structure": {"cell": {"a": 5.529, "b": 12.328, "c": 14.498}, "sites": [["Sr", "4a", 0, 0, 0], ["Au", "8e", 0.25, 0.25, 0], ["Au", "16m", 0, 0.1141, 0.3746], ["Au", "16m", 0, 0.159, 0.1704], ["Al", "8d", 0.25, 0, 0.25]], "relaxed_in": "r²SCAN", "before_relaxation": {"source": "a calculated one from the Alexandria database", "space_group": "Fmmm", "cell": {"a": 5.597, "b": 12.513, "c": 14.5}, "sites": [["Sr", "4a", 0, 0, 0], ["Au", "8e", 0.25, 0.25, 0], ["Au", "16m", 0, 0.113, 0.376], ["Au", "16m", 0, 0.1591, 0.1718], ["Al", "8d", 0.25, 0, 0.25]]}}, "values": {"formation_energy_eV_per_atom": -0.372, "energy_above_hull_meV_per_atom": 4, "cohesive_energy_eV_per_atom": 3.7, "band_gap_eV": 0.0, "states_at_fermi_level_per_eV_per_atom": 0.26, "unenhanced_sommerfeld_coefficient_mJ_per_K2_per_mol_of_atoms": 0.6, "density_g_per_cm3": 14.19, "volume_Å3_per_atom": 19.0, "magnetic_order": "none", "formation_energy_with_spin_orbit_eV_per_atom": -0.374, "band_gap_with_spin_orbit_eV": 0.0, "states_at_fermi_level_with_spin_orbit_per_eV_per_atom": 0.27, "dimensions_of_bonding": 3, "is_polar": false, "nearest_neighbours_Å": {"Au–Al": 2.66, "Au–Au": 2.76, "Sr–Au": 3.15}, "neighbours": {"Sr": "16 Au (4 at 3.15, 4 at 3.38 and 8 at 3.60 Å)", "Au1": "10 Au (2 at 2.76, 4 at 2.83 and 4 at 3.05 Å) and 2 Sr at 3.38 Å", "Au2": "2 Al at 2.67 Å, 7 Au at 2.81 to 3.01 Å and 2 Sr at 3.60 Å", "Au3": "2 Al at 2.66 Å, 7 Au at 2.87 to 3.22 Å and 1 Sr at 3.15 Å", "Al": "8 Au (4 at 2.66 and 4 at 2.67 Å) and 2 Al at 2.76 Å"}, "shortest_distances_of_other_pairs_Å": {"Sr–Al": 3.88}, "lowest_mixture_of_other_formulas": [{"formula": "Au8Al3", "space_group": "R-3c", "share_of_atoms": 0.462, "formation_energy_eV_per_atom": -0.274, "structure_is_from": "the Materials Project"}, {"formula": "SrAu5", "space_group": "P6/mmm", "share_of_atoms": 0.462, "formation_energy_eV_per_atom": -0.482, "structure_is_from": "the Materials Project"}, {"formula": "Au7Al4", "space_group": "P2_1/m", "share_of_atoms": 0.077, "formation_energy_eV_per_atom": -0.349, "structure_is_from": "our own calculations"}], "energy_above_that_mixture_meV_per_atom": 4}, "notes_on_the_results": {"notes": ["The relaxed crystal is itself among the listed phases, one from Alexandria.", "No lower state came from starting with parallel spins."]}, "run_times": {"relaxation_and_ground_state": ["The learned potential PET-MAD, first guess at the structure, which DFT may not use (13 atoms): 17 s on 4 vCPUs (AMD EPYC).", "r²SCAN single point, 2 runs (13 atoms): 14 s (160 k-points, light settings) and 15 s (32 k-points, spin-polarised) on 4 vCPUs (AMD EPYC).", "r²SCAN single point, 3 runs (13 atoms): from 11 s (160 k-points, spin-polarised, light settings) to 16 s (384 k-points) on 16 vCPUs (AMD EPYC), summing to 39 s.", "r²SCAN relaxation, 2 runs (13 atoms): 14 s (160 k-points, 6 steps) and 26 s (384 k-points, 5 steps) on 16 vCPUs (AMD EPYC).", "r²SCAN single point with band energies (13 atoms, 192 k-points, bands at 160 k-points): 19 s on 16 vCPUs (AMD EPYC).", "r²SCAN single point with density of states (13 atoms, 81 k-points, 648-point k-mesh for the density of states): 17 s on 16 vCPUs (AMD EPYC).", "r²SCAN+SOC single point with density of states (13 atoms, 81 k-points, 648-point k-mesh for the density of states): 43 s on 16 vCPUs (AMD EPYC).", "Together these used 45 vCPU-minutes."]}}